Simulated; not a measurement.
{"formula": "Li4P2S6", "space_group": "P-3m1", "property": "Seebeck coefficient against doping and temperature", "of": {"carriers": "electrons"}, "method": {"name": "Boltzmann equation at a constant relaxation time, on r²SCAN's bands with spin–orbit coupling", "program": "The DFT code and BoltzTraP2 26.3.1", "known_error": "In our only tests with gaps over 1 eV in r²SCAN, on three oxides and TiCoSb, whose gaps reach 2.2 eV, it fell short of all 14 measured coefficients, typically by a third. Our checks add no k-points between the lines that a note describes, so a value can occasionally be off by several times what they show, above all where many bands cross near an edge, as in a supercell."}, "notes": ["Each mass is that of one parabolic band with as many electrons and the same conductivity or Seebeck coefficient.", "The values without an axis are for grains of all orientations side by side.", "While one sign of carrier conducts, the coefficient depends on how the relaxation time changes with energy, and not on its length. The second set of values has scattering in proportion to the density of states, which in doped crystals missed measurements by more, nearly always falling short, and sometimes had the wrong sign.", "The highest power factor is sought among the dopings of 10¹⁷ to 10²¹ per cm³ that give the coefficient the carriers' own sign, and leave the Fermi level within 0.5 eV of the gap.", "Doping only moves the Fermi level in the static crystal's bands, which is crude at 10²¹ per cm³. Phonon drag and polarons are left out, and whether the crystal can be so doped or so heated isn't calculated.", "The remaining notes are on the crystal's structure and ground state.", "The gap in r²SCAN is typically 20 to 30% too narrow, by our tests."], "caution": "The crystal's structure or ground state is in some doubt; see the notes after the results.", "structure": {"cell": {"a": 10.541, "c": 6.608}, "sites": [["Li", "6g", 0.3331, 0, 0], ["Li", "6h", 0.3335, 0, 0.5], ["P", "2c", 0, 0, 0.3302], ["P", "2d", "1/3", "2/3", 0.1654], ["P", "2d", "1/3", "2/3", 0.8239], ["S", "6i", 0.1082, 0.8918, 0.7412], ["S", "6i", 0.2253, 0.7747, 0.2392], ["S", "6i", 0.4416, 0.5584, 0.7534]], "relaxed_in": "r²SCAN", "starting_structure": "a calculated one from the Materials Cloud three-dimensional crystals database, as copied in the data set Massive Atomic Diversity"}, "values": {"net_doping_per_cm3": [1e+18, 1e+19, 1e+20, 1e+21], "seebeck_coefficient_microvolt_per_K": {"300 K": [-564, -367, -185, -61], "600 K": [-666, -468, -275, -108], "900 K": [-718, -520, -324, -139]}, "seebeck_coefficient_with_scattering_by_density_of_states_microvolt_per_K": {"300 K": [-494, -300, -127, -33], "600 K": [-597, -400, -210, -60], "900 K": [-653, -455, -261, -86]}, "seebeck_coefficient_by_axis_microvolt_per_K": {"a": {"300 K": [-566, -369, -186, -60], "600 K": [-666, -468, -274, -106], "900 K": [-717, -518, -322, -137]}, "c": {"300 K": [-536, -342, -177, -77], "600 K": [-672, -474, -285, -135], "900 K": [-738, -540, -344, -164]}}, "conductivity_over_relaxation_time_1e18_per_ohm_m_s": {"300 K": [0.039, 0.39, 3.8, 33], "600 K": [0.035, 0.35, 3.4, 30], "900 K": [0.031, 0.31, 3.0, 27]}, "conductivity_over_relaxation_time_by_axis_1e18_per_ohm_m_s": {"a": {"300 K": [0.054, 0.54, 5.3, 46], "600 K": [0.049, 0.49, 4.8, 42], "900 K": [0.043, 0.43, 4.3, 37]}, "c": {"300 K": [0.008, 0.078, 0.68, 5.9], "600 K": [0.0066, 0.066, 0.64, 6.2], "900 K": [0.0062, 0.062, 0.62, 6.0]}}, "fermi_level_above_the_conduction_band_bottom_eV": {"300 K": [-0.1, -0.04, 0.03, 0.18], "600 K": [-0.26, -0.14, -0.02, 0.16], "900 K": [-0.45, -0.28, -0.09, 0.13]}, "conductivity_mass_in_electron_masses": {"300 K": [0.73, 0.73, 0.75, 0.86], "600 K": [0.8, 0.8, 0.82, 0.93], "900 K": [0.91, 0.91, 0.92, 1.1]}, "seebeck_mass_in_electron_masses": {"300 K": [1.7, 1.7, 1.8, 2.1], "600 K": [1.9, 1.9, 1.9, 2.0], "900 K": [1.9, 1.9, 1.9, 1.8]}, "highest_power_factor_over_relaxation_time_1e10_W_per_m_K2_s": {"300 K": 15, "600 K": 38, "900 K": 54}, "doping_at_that_power_factor_per_cm3": {"300 K": 4e+20, "600 K": 5e+20, "900 K": 7e+20}, "seebeck_coefficient_at_that_power_factor_microvolt_per_K": {"300 K": -108, "600 K": -148, "900 K": -168}, "gap_of_these_bands_eV": 3.06}, "ground_state": {"method": "r²SCAN", "program": "dft", "energy_above_hull_meV_per_atom": 0, "magnetic_order": "none"}, "notes_on_the_results": {"notes": ["The bands have a gap of 3.06 eV, against a gap of 3.06 eV without spin–orbit coupling.", "Within 0.3 eV of their bottom, the conduction bands have minima at a point near k = (0, 0, 0.3) (2 valleys), at Γ (one valley, 0.05 eV higher), at a point near k = (0, 0, 0.4) (2 valleys, 0.06 eV higher), at Γ (one valley, 0.08 eV higher) and further off at other points. Here k is in the reciprocal axes of the conventional cell. Valleys with a barrier of under 15 meV between them count as one. Where two bands cross, the interpolation can make the crossing look like a valley.", "The sums count the calculated bands' states within 1.2 eV of the band edges, with BoltzTraP2's limit on the Fermi function's argument (fd._FD_XMAX) set to 60. For the second set, our script finds the mean squared velocity at each energy in bins of 0.005 meV, on up to eight randomly shifted k-meshes.", "BoltzTraP2 interpolated the bands from 904 k-points that symmetry leaves distinct, and misses further points near the edges by about 1 meV. The crystal's lattice planes lie up to 9.1 Å apart, so each k-point near a band edge was put on a line of 16 across the zone, at right angles to those planes. As a check, the sums were repeated with lines of half as many, with other random shifts. That changes the given tables of Seebeck coefficients and conductivities by 1% or less, with a coefficient's size taken as at least 86 μV/K and at most 500.", "The remaining notes are on the crystal's structure and ground state.", "Learned potentials relaxed some other structures of this formula and put them higher, and DFT didn't calculate them, so one may still be lower."]}, "run_times": {"this_property": ["r²SCAN+SOC single point with band energies, 3 runs (36 atoms, 18 k-points): from 15 s (bands at 14 k-points) to 1.9 min (bands at 67 k-points) on 16 vCPUs, summing to 3.4 min.", "r²SCAN+SOC single point with band energies, 4 runs (36 atoms, 18 k-points, bands at 200 k-points): 4.0 to 7.0 min each on 16 vCPUs (Intel Xeon), summing to 21 min.", "BoltzTraP2, band interpolation and Boltzmann transport, 2 runs (36 atoms, 25 bands): 15 s (368 irreducible k-points) and 22 s (904 irreducible k-points) on 4 vCPUs (AMD EPYC).", "BoltzTraP2, band interpolation and search for valleys (36 atoms, 25 bands, 110 irreducible k-points): 2 s on 4 vCPUs (AMD EPYC).", "Together these used 6.6 vCPU-hours."]}}